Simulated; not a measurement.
{"formula": "Al2VCl8", "space_group": "C2/c", "property": "phonon spectrum", "method": {"name": "harmonic phonons by finite displacements in r²SCAN+U+rVV10", "program": "The DFT code for the forces and phonopy 4.13 for the interpolation, with our own scripts for the force constants and sums", "known_error": "In our tests of r²SCAN on magnetic insulators, mostly with a U, the highest optical frequency at Γ, without any longitudinal shift, was typically 1% from the measured one and at worst 35% (17 crystals), and the entropy, which lacks the spins' part, up to 22% too low (4)."}, "notes": ["The force constants are from frozen waves at 6 distinct wavevectors, on a superlattice that is at least 15 Å across.", "The LO–TO splitting is from Born charges and ε∞ found by perturbation theory with PBEsol+U, on the crystal as relaxed in PBEsol+U, with a U of 2.4 eV on V, so the longitudinal modes and the highest frequency are less sure than the rest.", "The optical frequencies at Γ are without the shift of the longitudinal modes.", "The sums over the modes are given whether or not the crystal survives to each temperature, and leave out anharmonicity, thermal expansion and the spins' part.", "An instability between the calculated wavevectors could be missed, as could a weak one to a uniform strain.", "The Debye temperature is that of a Debye spectrum with the same mean frequency, and can lie far from the usual one, which rests on the sound waves.", "The dispersion's lines are in the reciprocal axes of the conventional cell, and run from Γ up to the wave that doubles the primitive cell. A point with * is interpolated, which is least sure for the lowest branches, and can make a real mode imaginary. At ζ = 0 the longitudinal modes have their shift for that direction.", "Wavevectors q are in the reciprocal axes of the conventional cell.", "The remaining notes are on the crystal's structure and ground state.", "In our tests on five chlorides and bromides, the gap in r²SCAN with a U was up to 1.5 eV too narrow.", "r²SCAN+U+rVV10 can choose the wrong magnetic order, or give one to a crystal that really has none."], "caution": "The crystal's structure or ground state is in some doubt; see the notes after the results.", "values": {"has_imaginary_modes": false, "highest_frequency_cm-1": 574, "optical_frequencies_at_gamma_cm-1": [54, 60, 61, 64, 65, 68, 74, 81, 83, 84, 86, 93, 94, 94, 104, 104, 105, 106, 119, 123, 123, 124, 133, 138, 150, 151, 154, 157, 158, 162, 167, 169, 175, 184, 185, 203, 205, 212, 219, 225, 248, 258, 266, 266, 273, 274, 277, 343, 344, 345, 347, 442, 446, 448, 452, 470, 471, 474, 495, 540, 546, 546, 548], "highest_longitudinal_frequency_at_gamma_cm-1": 574, "frequencies_at_zone_boundary_cm-1": {"q = (1, 0, 0)": [25, 38, 53, 54, 54, 59, 60, 61, 75, 76, 79, 81, 83, 84, 88, 92, 98, 98, 98, 105, 108, 110, 118, 122, 131, 133, 140, 149, 154, 156, 156, 158, 159, 165, 168, 180, 184, 187, 205, 206, 209, 218, 227, 248, 258, 266, 266, 272, 277, 284, 343, 344, 346, 347, 443, 445, 447, 463, 466, 468, 474, 514, 545, 546, 547, 553], "q = (1/2, 1/2, 0)": [30, 41, 45, 47, 53, 61, 63, 65, 71, 73, 77, 79, 81, 82, 89, 90, 97, 100, 103, 104, 114, 119, 121, 124, 130, 132, 136, 149, 151, 151, 155, 157, 165, 165, 169, 180, 184, 187, 200, 207, 208, 224, 226, 246, 255, 262, 268, 275, 276, 281, 343, 345, 345, 346, 439, 444, 452, 456, 467, 469, 478, 492, 542, 550, 551, 568], "q = (0, 0, 1/2)": [35, 35, 38, 38, 59, 59, 62, 62, 73, 73, 80, 80, 83, 83, 94, 94, 101, 101, 105, 105, 113, 113, 117, 117, 134, 134, 142, 142, 151, 151, 159, 159, 163, 163, 173, 173, 189, 189, 201, 201, 215, 215, 238, 238, 264, 264, 268, 268, 282, 282, 343, 343, 346, 346, 445, 445, 451, 451, 472, 472, 498, 498, 544, 544, 548, 548], "q = (1, 0, 1/2)": [35, 35, 37, 37, 62, 62, 66, 66, 73, 73, 80, 80, 85, 85, 89, 89, 93, 93, 106, 106, 114, 114, 118, 118, 134, 134, 139, 139, 152, 152, 161, 161, 164, 164, 174, 174, 189, 189, 199, 199, 215, 215, 238, 238, 267, 267, 269, 269, 276, 276, 344, 344, 347, 347, 445, 445, 452, 452, 470, 470, 495, 495, 544, 544, 553, 553], "q = (1/2, 1/2, 1/2)": [36, 39, 46, 47, 52, 57, 60, 64, 71, 71, 76, 79, 82, 84, 90, 93, 96, 102, 104, 105, 116, 119, 122, 122, 131, 132, 142, 143, 152, 154, 155, 156, 162, 163, 173, 173, 188, 188, 202, 203, 215, 215, 237, 239, 261, 261, 270, 271, 278, 279, 342, 343, 346, 347, 441, 443, 451, 455, 473, 475, 481, 481, 541, 548, 555, 567]}, "dispersion_cm-1": {"(ζ, 0, 0)": {"ζ = 0": [0, 0, 0, 54, 60, 61, 64, 65, 68, 74, 81, 84, 84, 86, 93, 94, 94, 104, 104, 105, 106, 119, 123, 123, 124, 133, 139, 151, 153, 154, 157, 158, 162, 167, 169, 175, 184, 185, 203, 205, 212, 219, 225, 248, 259, 266, 266, 273, 277, 277, 343, 343, 345, 347, 442, 446, 452, 464, 470, 471, 474, 495, 540, 546, 548, 555], "ζ = 1/2*": [17, 26, 35, 55, 58, 59, 62, 63, 71, 76, 81, 82, 82, 84, 91, 95, 97, 98, 101, 104, 107, 115, 121, 122, 128, 133, 140, 150, 153, 156, 156, 157, 161, 166, 168, 178, 184, 186, 204, 205, 210, 218, 226, 248, 258, 266, 266, 272, 277, 281, 343, 344, 345, 347, 444, 445, 449, 464, 468, 470, 472, 505, 543, 546, 547, 555], "ζ = 1": [25, 38, 53, 54, 54, 59, 60, 61, 75, 76, 79, 81, 83, 84, 88, 92, 98, 98, 98, 105, 108, 110, 118, 122, 131, 133, 140, 149, 154, 156, 156, 158, 159, 165, 168, 180, 184, 187, 205, 206, 209, 218, 227, 248, 258, 266, 266, 272, 277, 284, 343, 344, 346, 347, 443, 445, 447, 463, 466, 468, 474, 514, 545, 546, 547, 553]}, "(0, ζ, 0)": {"ζ = 0": [0, 0, 0, 54, 60, 61, 64, 65, 68, 74, 81, 83, 84, 86, 94, 94, 94, 104, 104, 105, 106, 119, 123, 123, 124, 133, 138, 150, 152, 154, 157, 158, 163, 167, 169, 175, 184, 185, 203, 205, 212, 219, 225, 248, 258, 266, 266, 274, 277, 283, 343, 344, 345, 347, 442, 446, 448, 458, 470, 471, 474, 495, 540, 546, 548, 574], "ζ = 1/2*": [35, 41, 41, 50, 53, 60, 64, 65, 70, 74, 75, 78, 82, 84, 90, 92, 96, 100, 101, 105, 114, 119, 122, 124, 129, 134, 135, 148, 150, 152, 156, 157, 165, 165, 169, 180, 185, 187, 200, 207, 208, 225, 226, 246, 255, 262, 268, 275, 276, 281, 343, 345, 345, 346, 439, 442, 454, 455, 468, 469, 477, 493, 543, 545, 554, 570], "ζ = 1": [25, 38, 53, 54, 54, 59, 60, 61, 75, 76, 79, 81, 83, 84, 88, 92, 98, 98, 98, 105, 108, 110, 118, 122, 131, 133, 140, 149, 154, 156, 156, 158, 159, 165, 168, 180, 184, 187, 205, 206, 209, 218, 227, 248, 258, 266, 266, 272, 277, 284, 343, 344, 346, 347, 443, 445, 447, 463, 466, 468, 474, 514, 545, 546, 547, 553]}, "(0, 0, ζ)": {"ζ = 0": [0, 0, 0, 54, 60, 61, 64, 65, 68, 74, 81, 83, 84, 86, 93, 94, 94, 104, 105, 105, 106, 119, 123, 123, 124, 133, 139, 151, 151, 154, 158, 159, 162, 167, 169, 175, 184, 185, 203, 205, 212, 221, 225, 248, 260, 266, 266, 273, 277, 284, 343, 343, 346, 347, 442, 446, 452, 452, 471, 474, 495, 502, 540, 546, 548, 549], "ζ = 1/4*": [18, 20, 33, 50, 51, 61, 61, 67, 74, 76, 80, 81, 82, 84, 93, 95, 97, 103, 105, 105, 109, 115, 118, 122, 131, 133, 137, 150, 151, 153, 155, 160, 161, 166, 172, 173, 185, 188, 202, 202, 213, 219, 230, 245, 262, 266, 266, 271, 279, 284, 343, 345, 345, 347, 443, 446, 451, 452, 472, 474, 496, 501, 542, 546, 548, 549], "ζ = 1/2": [35, 35, 38, 38, 59, 59, 62, 62, 73, 73, 80, 80, 83, 83, 94, 94, 101, 101, 105, 105, 113, 113, 117, 117, 134, 134, 142, 142, 151, 151, 159, 159, 163, 163, 173, 173, 189, 189, 201, 201, 215, 215, 238, 238, 264, 264, 268, 268, 282, 282, 343, 343, 346, 346, 445, 445, 451, 451, 472, 472, 498, 498, 544, 544, 548, 548]}}, "density_of_states": {"bin_width_cm-1": 40, "percent_of_modes": [3, 14, 17, 14, 9, 8, 9, 1, 6, 0, 0, 10, 2, 5, 1]}, "mean_frequency_cm-1": 218, "mean_frequency_by_element_cm-1": {"Al": 361, "V": 201, "Cl": 184}, "debye_temperature_of_the_mean_frequency_K": 417, "widest_gap_cm-1": 91, "branch_groups": [{"branches": 38, "range_cm-1": [0, 191], "kinetic_energy_percent": {"Cl": 83, "Al": 10}}, {"branches": 6, "range_cm-1": [199, 248], "kinetic_energy_percent": {"Cl": 91}}, {"branches": 6, "range_cm-1": [255, 285], "kinetic_energy_percent": {"V": 50, "Cl": 48}}, {"branches": 4, "range_cm-1": [342, 348], "kinetic_energy_percent": {"Cl": 98}}, {"branches": 8, "range_cm-1": [439, 515], "kinetic_energy_percent": {"Al": 63, "Cl": 36}}, {"branches": 4, "range_cm-1": [540, 574], "kinetic_energy_percent": {"Al": 66, "Cl": 34}}], "zero_point_energy_meV_per_atom": 40.5, "vibrational_free_energy_meV_per_atom": {"50 K": 40, "100 K": 35, "200 K": 17, "298 K": -11, "600 K": -139, "1000 K": -367}, "vibrational_entropy_J_per_K_mol_atoms": {"50 K": 4.4, "100 K": 11.7, "200 K": 23.4, "298 K": 31.8, "600 K": 48.1, "1000 K": 60.6}, "isochoric_heat_capacity_J_per_K_mol_atoms": {"50 K": 7.4, "100 K": 13.8, "200 K": 19.8, "298 K": 22.1, "600 K": 24.1, "1000 K": 24.6}, "isochoric_specific_heat_at_298_K_J_per_g_K": 0.626, "mean_on_site_force_constant_N_per_m": {"Al": 261, "V": 146, "Cl": 104}, "rms_displacement_along_one_axis_at_298_K_Å": {"Al": 0.145, "V": 0.138, "Cl": 0.165}, "rms_displacement_along_one_axis_at_0_K_Å": {"Al": 0.058, "V": 0.051, "Cl": 0.065}, "rms_displacement_by_axis_at_298_K_Å": {"Al": {"a": 0.142, "b": 0.155, "c": 0.122}, "V": {"a": 0.137, "b": 0.15, "c": 0.112}, "Cl": {"a": 0.163, "b": 0.174, "c": 0.146}}}, "structure": {"cell": {"a": 16.888, "b": 7.51, "c": 11.634, "beta": 131.62}, "sites": [["Al", "8f", 0.0897, 0.2549, 0.0351], ["V", "4e", 0, 1.0091, 0.25], ["Cl", "8f", 0.0703, 0.2282, 0.6873], ["Cl", "8f", 0.0884, 0.251, 0.2203], ["Cl", "8f", 0.1598, 0.015, 0.03], ["Cl", "8f", 0.164, 0.4888, 0.0511]], "relaxed_in": "r²SCAN+U+rVV10 (U = 1 eV on V)", "starting_structure": "a calculated one from the Materials Project"}, "ground_state": {"method": "r²SCAN+U+rVV10", "program": "dft", "energy_above_hull_meV_per_atom": 24, "magnetic_order": "antiferromagnetic", "kind_of_order_is_decided_in_this_method": false}, "notes_on_the_results": {"notes": ["The zone's boundary is listed only where a wave doubles the cell. The softest mode there has 73% of its kinetic energy on Cl, 14% on Al and 13% on V, and moves the atoms mostly along b.", "The forces are those of its calculated antiferromagnetic order at 0 K.", "The remaining notes are on the crystal's structure and ground state.", "The magnetic order is undecided, since the lowest states are too close to rank with confidence.", "The gap depends on the order: in r²SCAN+U+rVV10 and on the same k-points, another state, with a net moment of 3.0 μB per formula unit, has a gap that is 0.07 eV narrower."]}, "run_times": {"this_property": ["r²SCAN+U+rVV10 single point, 153 runs (spin-polarised): from 14 s (22 atoms, 32 k-points) to 60 s (44 atoms, 16 k-points) on 16 vCPUs, summing to 99 min.", "PBEsol+U single point (22 atoms, 18 k-points, spin-polarised): 24 s on 4 vCPUs (AMD EPYC).", "PBEsol+U relaxation, 3 runs (22 atoms, spin-polarised): from 14 s (18 k-points, 2 steps) to 30 s (18 k-points, 9 steps) on 16 vCPUs (AMD EPYC), summing to 73 s.", "PBEsol+U single point with band energies, 2 runs (22 atoms, 72 k-points, spin-polarised): 46 s (bands at 38 k-points) and 62 s (bands at 60 k-points) on 16 vCPUs.", "PBEsol+U DFPT permittivity and Born charges with their ground state (22 atoms, 18 k-points, further k-points of its own for the field's response, spin-polarised): 50 s on 16 vCPUs (AMD EPYC).", "phonopy, phonon spectrum and thermal properties from given force constants (22 atoms): 17 s on 4 vCPUs (Intel Xeon).", "phonopy, phonon density of states from given force constants (22 atoms): 6 s on 4 vCPUs (Intel Xeon).", "phonopy, phonon dispersion from given force constants (22 atoms): 2 s on 4 vCPUs (Intel Xeon).", "Together these used 27 vCPU-hours."]}}